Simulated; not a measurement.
{"material": "Ag(111) on NiSi₂(111) (fluorite structure)", "family": "metal films on silicides and a germanide", "design": {"metal": "Ag(111)", "substrate": "NiSi2(111)"}, "interface": "Ag(111) on NiSi₂(111) (fluorite structure)", "metal_structure": "fcc", "model": "A clean film on a clean face, at 0 K. It is strained to a common cell with at least six of its atoms to a layer, and never to a smaller one or a multiple of that, even where the two lattices match, so it usually meets the face at many different sites. The work of adhesion is the work to part them, or twice the metal's surface energy if that is less. The contact angle follows from it by the Young–Dupré equation.", "method": "r²SCAN+rVV10 with PAW at 450 eV, in the DFT code. The learned potential PET-MAD searched for the face's reconstruction and the film's placing, and DFT relaxed the lowest that it found, with the ceramic's lower half held and the film's outer layers rigid. There is no dipole correction. Each material's crystal and surface energy, and an insulator's band edges, were calculated once beforehand, and aren't among this design's timed runs.", "check_against_measurements": {"summary": "No measurement of wetting was found for these crystals, so the values are unchecked. On insulating oxides and halides, the same method's changes were 0.73 J/m² off, against 0.84 for predicting none.", "properties": {}}, "work_of_adhesion_J_per_m2": 2.03, "work_to_part_J_per_m2": 2.03, "work_to_part_before_sides_relax_J_per_m2": 2.11, "work_to_part_by_PET_MAD_J_per_m2": 1.6, "contact_angle_degrees": 50, "metal_surface_energy_J_per_m2": 1.24, "ceramic_surface_energy_mean_of_both_faces_J_per_m2": 1.33, "first_layer_above_highest_ceramic_atom_angstrom": 2.12, "first_layer_to_nearest_ceramic_atom": {"Ag–Si": {"least_angstrom": 2.44, "mean_angstrom": 2.59}, "Ag–Ni": {"least_angstrom": 2.76, "mean_angstrom": 3.16}}, "in_the_top_angstrom_of_a_cell_of_the_bare_face": "1 Si and 1 Ni", "area_angstrom2": 50.1, "film_principal_strains": [-0.0028, -0.0028], "angle_as_laid_between_film_shortest_in_plane_bond_and_face_shortest_repeat_degrees": 19.1, "k_mesh": [4, 4, 1], "crystals": ["NiSi₂ is indexed in Fm-3m, with a = 5.376 Å, as DFT relaxed it. It started from the Crystallography Open Database's entry 1537763, which PET-MAD relaxed first."], "structure_relaxed_by_PET_MAD": {"cell_angstrom": [[7.603, 0.0, 0.0], [3.802, 6.584, 0.0], [0.0, 0.0, 27.893]], "elements": ["Si", "Si", "Si", "Si", "Ni", "Ni", "Ni", "Ni", "Si", "Si", "Si", "Si", "Si", "Si", "Si", "Si", "Ni", "Ni", "Ni", "Ni", "Si", "Si", "Si", "Si", "Si", "Si", "Si", "Si", "Ni", "Ni", "Ni", "Ni", "Si", "Si", "Si", "Si", "Ag", "Ag", "Ag", "Ag", "Ag", "Ag", "Ag", "Ag", "Ag", "Ag", "Ag", "Ag", "Ag", "Ag", "Ag", "Ag", "Ag", "Ag", "Ag", "Ag", "Ag", "Ag", "Ag", "Ag", "Ag", "Ag", "Ag", "Ag"], "positions_angstrom": [[3.792, 2.19, 5.5], [5.692, 5.482, 5.5], [7.593, 2.19, 5.5], [9.494, 5.482, 5.5], [1.894, 1.094, 6.205], [3.795, 4.387, 6.205], [5.696, 1.094, 6.205], [7.597, 4.387, 6.205], [11.399, 6.582, 6.907], [9.498, 3.289, 6.907], [7.597, 6.582, 6.907], [5.696, 3.289, 6.907], [1.898, 1.096, 8.491], [3.799, 4.388, 8.491], [5.7, 1.096, 8.491], [7.601, 4.388, 8.491], [0.0, 0.0, 9.264], [1.901, 3.292, 9.264], [3.802, 0.0, 9.264], [5.702, 3.292, 9.264], [3.802, 2.19, 10.035], [5.704, 5.487, 10.031], [7.602, 2.195, 9.97], [9.5, 5.488, 10.034], [11.407, 6.568, 11.613], [9.519, 3.298, 11.616], [7.604, 6.584, 11.663], [5.692, 3.296, 11.609], [3.815, 2.2, 12.358], [5.693, 5.486, 12.348], [7.604, 2.193, 12.215], [9.503, 5.475, 12.358], [1.867, 1.147, 13.079], [3.8, 4.394, 13.113], [5.772, 1.102, 13.09], [7.571, 4.329, 13.09], [13.497, 7.01, 15.399], [10.717, 6.05, 15.14], [15.712, 5.122, 15.361], [13.016, 4.279, 15.157], [14.112, 9.79, 15.201], [18.959, 8.877, 14.938], [16.217, 7.988, 15.334], [15.151, 6.7, 17.689], [12.421, 5.748, 17.665], [9.725, 4.825, 17.67], [14.577, 3.848, 17.61], [15.687, 9.527, 17.66], [12.953, 8.622, 17.633], [17.897, 7.639, 17.596], [16.773, 6.386, 20.04], [14.058, 5.446, 20.04], [11.342, 4.505, 20.04], [8.627, 3.564, 20.04], [17.316, 9.208, 20.04], [14.601, 8.268, 20.04], [11.886, 7.327, 20.04], [13.515, 7.013, 22.393], [10.8, 6.073, 22.393], [15.687, 5.132, 22.393], [12.972, 4.191, 22.393], [14.058, 9.835, 22.393], [18.946, 8.894, 22.393], [16.23, 7.954, 22.393]]}, "structure_relaxed_by_DFT": {"cell_angstrom": [[7.603, 0.0, 0.0], [3.802, 6.584, 0.0], [0.0, 0.0, 27.893]], "elements": ["Si", "Si", "Si", "Si", "Ni", "Ni", "Ni", "Ni", "Si", "Si", "Si", "Si", "Si", "Si", "Si", "Si", "Ni", "Ni", "Ni", "Ni", "Si", "Si", "Si", "Si", "Si", "Si", "Si", "Si", "Ni", "Ni", "Ni", "Ni", "Si", "Si", "Si", "Si", "Ag", "Ag", "Ag", "Ag", "Ag", "Ag", "Ag", "Ag", "Ag", "Ag", "Ag", "Ag", "Ag", "Ag", "Ag", "Ag", "Ag", "Ag", "Ag", "Ag", "Ag", "Ag", "Ag", "Ag", "Ag", "Ag", "Ag", "Ag"], "positions_angstrom": [[3.792, 2.19, 5.5], [5.692, 5.482, 5.5], [7.593, 2.19, 5.5], [9.494, 5.482, 5.5], [1.894, 1.094, 6.205], [3.795, 4.387, 6.205], [5.696, 1.094, 6.205], [7.597, 4.387, 6.205], [11.399, 6.582, 6.907], [9.498, 3.289, 6.907], [7.597, 6.582, 6.907], [5.696, 3.289, 6.907], [1.898, 1.096, 8.491], [3.799, 4.388, 8.491], [5.7, 1.096, 8.491], [7.601, 4.388, 8.491], [0.0, 0.0, 9.264], [1.901, 3.292, 9.264], [3.802, 0.0, 9.264], [5.702, 3.292, 9.264], [3.801, 2.192, 10.052], [5.701, 5.488, 10.052], [7.6, 2.194, 9.994], [9.499, 5.487, 10.054], [11.394, 6.568, 11.612], [9.504, 3.296, 11.613], [7.595, 6.582, 11.653], [5.683, 3.295, 11.608], [3.803, 2.199, 12.345], [5.688, 5.488, 12.346], [7.594, 2.191, 12.232], [9.494, 5.477, 12.352], [1.868, 1.15, 13.053], [3.794, 4.393, 13.103], [5.756, 1.096, 13.07], [7.564, 4.333, 13.068], [13.498, 7.005, 15.367], [10.717, 6.05, 15.154], [15.707, 5.118, 15.338], [12.998, 4.272, 15.171], [14.103, 9.796, 15.201], [18.951, 8.877, 14.989], [16.211, 7.992, 15.318], [15.147, 6.704, 17.628], [12.406, 5.762, 17.613], [9.722, 4.818, 17.618], [14.573, 3.858, 17.558], [15.689, 9.538, 17.612], [12.949, 8.622, 17.574], [17.888, 7.645, 17.544], [16.78, 6.377, 19.935], [14.065, 5.437, 19.935], [11.349, 4.496, 19.935], [8.634, 3.556, 19.935], [17.323, 9.199, 19.935], [14.608, 8.259, 19.935], [11.892, 7.318, 19.935], [13.522, 7.004, 22.288], [10.806, 6.064, 22.288], [15.694, 5.123, 22.288], [12.979, 4.182, 22.288], [14.065, 9.826, 22.288], [18.953, 8.886, 22.288], [16.237, 7.945, 22.288]]}, "run_times": ["search of a film's placings with PET-MAD (64 atoms): 32 s on 16 vCPUs (AMD EPYC).", "r²SCAN+rVV10 relaxation of a slab, 5 runs (28 to 64 atoms): 21 to 195 s each on 16 vCPUs (AMD EPYC, Intel Xeon)."]}